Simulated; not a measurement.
{"formula": "YCu3(OH)6Cl3", "space_group": "P-3m1", "property": "altermagnetism and spin splitting", "method": {"name": "r²SCAN+U (U = 3 eV on Cu)", "program": "dft", "known_error": "Its classing of a given order agreed with a second analysis for all 137 antiferromagnets in our tests, so it is as sure as the calculated order and structure."}, "notes": ["These values belong to the calculated collinear order, which may well not be the real one, and another order would have others.", "The remaining notes are on the crystal's structure and ground state.", "In our tests on ten oxides and oxychlorides of divalent Cu, the gap in r²SCAN with a U missed measured ones by 0.4 eV on average, and was from 1.0 too narrow to 0.4 too wide.", "r²SCAN+U can choose the wrong magnetic order, or give one to a crystal that really has none."], "caution": "The crystal's structure or ground state is in some doubt; see the notes after the results.", "values": {"is_altermagnet": false, "largest_spin_moment_within_a_sphere_μB": 0.73}, "structure": {"cell": {"a": 6.767, "c": 5.597}, "sites": [["Y", "1a", 0, 0, 0], ["Cu", "3e", 0.5, 0, 0], ["O", "6i", 0.191, 0.809, 0.1335], ["H", "6i", 0.2058, 0.7942, 0.3048], ["Cl", "1b", 0, 0, 0.5], ["Cl", "2d", "1/3", "2/3", 0.6342]], "relaxed_in": "r²SCAN+U (U = 3 eV on Cu)", "starting_structure": "a calculated one from the Open Quantum Materials Database"}, "ground_state": {"method": "r²SCAN+U", "program": "dft", "energy_above_hull_meV_per_atom": 0, "magnetic_order": "antiferromagnetic", "kind_of_order_is_decided_in_this_method": false}, "notes_on_the_results": {"notes": ["In the calculated order, spins are opposed in 2/3 of the Cu–Cu pairs at 3.38 Å. The real crystal's pattern can be another.", "It isn't an altermagnet, since a translation takes one spin's atoms to the other's, which makes the two spins' bands the same at every k-point. None of the orders that were searched is one.", "The remaining notes are on the crystal's structure and ground state.", "The magnetic order is undecided, since the lowest states are too close to rank with confidence.", "The gap depends on the order: in r²SCAN+U and on the same k-points, another state, with a net moment of 1.0 μB per formula unit, has a gap that is 0.14 eV narrower.", "In its magnetic order, a distortion shifts atoms by up to 0.02 Å, which is averaged out in the structure that is given."]}}